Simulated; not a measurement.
{"formula": "K3ErV2O8", "space_group": "P-3m1", "property": "Seebeck coefficient against doping and temperature", "of": {"carriers": "electrons"}, "method": {"name": "Boltzmann equation at a constant relaxation time, on r²SCAN's bands with spin–orbit coupling", "program": "VASP 6.6.1 and BoltzTraP2 26.3.1", "known_error": "In our only tests with gaps over 1 eV in r²SCAN, on three oxides and TiCoSb, whose gaps reach 2.2 eV, it fell short of all 14 measured coefficients, typically by a third."}, "notes": ["The bands are VASP's, with its own PAW files, since our DFT code can't give spin–orbit coupling with the PAW files that we made to hold 4f in the core. So their gap without the coupling can differ from the ground state's.", "BoltzTraP2 interpolated the bands from 96 k-points that symmetry leaves distinct, and misses further points near the edges by about 3 meV.", "Each mass is that of one parabolic band with as many electrons and the same conductivity or Seebeck coefficient.", "The values without an axis are for grains of all orientations side by side.", "While one sign of carrier conducts, the coefficient depends on how the relaxation time changes with energy, and not on its length. The second set of values has scattering in proportion to the density of states, which in doped crystals missed measurements by more, nearly always falling short, and sometimes had the wrong sign.", "Doping only moves the Fermi level in the static crystal's bands, which is crude at 10²¹ per cm³. Phonon drag and polarons are left out, and whether the crystal can be so doped or so heated isn't calculated.", "The remaining notes are on the crystal's structure and ground state.", "Er is calculated as trivalent, with its 4f electrons held in the core, so their moment and levels are left out. Its PAW file is pslibrary's, regenerated with an added f projector that was set by agreement with VASP.", "The gap in r²SCAN is usually too narrow, but the 4f levels that are left out, above all Pr's and Tb's, can really lie inside a wide gap, and make the real one narrower still."], "caution": "Some of these results are doubtful; see the notes after them.", "values": {"net_doping_per_cm3": [1e+18, 1e+19, 1e+20, 1e+21], "seebeck_coefficient_microvolt_per_K": {"300 K": [-605, -408, -225, -85], "600 K": [-717, -519, -324, -148], "900 K": [-770, -572, -375, -186]}, "seebeck_coefficient_with_scattering_by_density_of_states_microvolt_per_K": {"300 K": [-509, -314, -139, -31], "600 K": [-628, -430, -237, -76], "900 K": [-694, -496, -300, -119]}, "seebeck_coefficient_by_axis_microvolt_per_K": {"a": {"300 K": [-610, -413, -230, -90], "600 K": [-723, -525, -330, -153], "900 K": [-775, -577, -379, -189]}, "c": {"300 K": [-582, -385, -198, -44], "600 K": [-676, -477, -282, -107], "900 K": [-735, -536, -340, -155]}}, "conductivity_over_relaxation_time_1e18_per_ohm_m_s": {"300 K": [0.015, 0.15, 1.4, 12], "600 K": [0.012, 0.12, 1.1, 9.6], "900 K": [0.0089, 0.089, 0.87, 7.7]}, "conductivity_over_relaxation_time_by_axis_1e18_per_ohm_m_s": {"a": {"300 K": [0.019, 0.19, 1.8, 15], "600 K": [0.015, 0.15, 1.5, 13], "900 K": [0.012, 0.12, 1.2, 10]}, "c": {"300 K": [0.0078, 0.077, 0.72, 3.9], "600 K": [0.0046, 0.046, 0.43, 2.9], "900 K": [0.0029, 0.029, 0.28, 2.2]}}, "fermi_level_above_the_conduction_band_bottom_eV": {"300 K": [-0.11, -0.05, 0.02, 0.13], "600 K": [-0.29, -0.17, -0.05, 0.1], "900 K": [-0.51, -0.33, -0.15, 0.05]}, "conductivity_mass_in_electron_masses": {"300 K": [1.9, 1.9, 2.0, 2.4], "600 K": [2.4, 2.4, 2.5, 2.9], "900 K": [3.2, 3.2, 3.2, 3.6]}, "seebeck_mass_in_electron_masses": {"300 K": [2.4, 2.4, 2.6, 3.0], "600 K": [2.8, 2.8, 2.9, 3.0], "900 K": [2.8, 2.9, 2.9, 2.8]}, "highest_power_factor_over_relaxation_time_1e10_W_per_m_K2_s": {"300 K": 9.4, "600 K": 21, "900 K": 27}, "doping_at_that_power_factor_per_cm3": {"300 K": 4e+20, "600 K": 8e+20, "900 K": 1e+21}, "seebeck_coefficient_at_that_power_factor_microvolt_per_K": {"300 K": -131, "600 K": -161, "900 K": -186}, "gap_of_these_bands_eV": 3.76}, "structure": {"cell": {"a": 5.888, "c": 7.501}, "sites": [["K", "1a", 0, 0, 0], ["K", "2d", "1/3", "2/3", 0.3181], ["Er", "1b", 0, 0, 0.5], ["V", "2d", "1/3", "2/3", 0.759], ["O", "2d", "1/3", "2/3", 0.9782], ["O", "6i", 0.1743, 0.8257, 0.6769]], "relaxed_in": "r²SCAN", "starting_structure": "a calculated one from the Open Quantum Materials Database"}, "ground_state": {"method": "r²SCAN", "program": "our DFT code", "energy_above_hull_meV_per_atom": 0, "magnetic_order_without_4f_moments": "none"}, "notes_on_the_results": {"notes": ["The bands have a gap of 3.76 eV, against a gap of 3.79 eV without spin–orbit coupling. The 4f electrons of Er are held in the core. That leaves out their moments, which would scatter the carriers, and their levels, which may lie in the gap and trap them.", "Within 0.3 eV of their bottom, the conduction bands have minima at Γ (one valley) and at Γ (one valley, 0.04 eV higher).", "The highest power factor is sought among the dopings of 10¹⁷ to 10²¹ per cm³ that give the coefficient the carriers' own sign, and leave the Fermi level within 0.5 eV of the gap. At 900 K it is still rising at one of those limits."]}, "run_times": {"this_property": ["VASP, r²SCAN single point, 2 runs (14 atoms): 67 s (18 k-points, light settings) and 4.0 min (100 k-points) on 4 vCPUs.", "VASP, r²SCAN single point with band energies (14 atoms, 48 k-points, bands at 64 k-points): 14 min on 4 vCPUs (AMD EPYC).", "VASP, r²SCAN+SOC single point with band energies, 2 runs (14 atoms, 48 k-points): 10 min (bands at 31 k-points) and 44 min (bands at 105 k-points) on 16 vCPUs.", "BoltzTraP2, band interpolation and Boltzmann transport (14 atoms, 13 bands, 96 irreducible k-points): 7 s on 4 vCPUs (AMD EPYC).", "BoltzTraP2, band interpolation and search for valleys (14 atoms, 13 bands, 96 irreducible k-points): 3 s on 4 vCPUs (AMD EPYC).", "Together these used 16 vCPU-hours."]}}